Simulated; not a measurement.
{"formula": "La2Ni2GeSi", "space_group": "P4mm", "property": "electric field gradients and quadrupole couplings", "method": {"name": "r²SCAN", "program": "our DFT code", "known_error": "In our tests on 74 crystals, 83 quadrupole couplings of various elements lay typically 10% from the measured ones, and within 25% four times in five, though small ones can be far off."}, "notes": ["The gradients are for atoms at rest. Vzz is the tensor's principal value of largest size. A coupling is the size of eQVzz/h, for the isotope's tabulated quadrupole moment Q (Stone, IAEA, INDC(NDS)-0833, 2021). A site's number counts its element's sites in the structure's order.", "The gradient at Ni is less sure than the known error says. In our repeats of gradients over 0.3 × 10²¹ V/m² that passed our other checks, our DFT code's and VASP's sizes differed by over a quarter at 17 of 48 sites of Ni and 12 of 44 of Ir, against 4% of all others."], "caution": "Some of these results are doubtful; see the notes after them.", "values": {"sites": {"La1": {"Vzz_1e21_V_per_m2": 2.7, "asymmetry": 0.0, "Vzz_axis": "along c", "isotope": "139La", "quadrupole_coupling_size_MHz": 13.5, "highest_NQR_line_MHz": 2.88}, "La2": {"Vzz_1e21_V_per_m2": 2.14, "asymmetry": 0.0, "Vzz_axis": "along c (towards a neighbouring Si)", "isotope": "139La", "quadrupole_coupling_size_MHz": 10.7, "highest_NQR_line_MHz": 2.29}, "Ni": {"Vzz_1e21_V_per_m2": 0.92, "asymmetry": 0.49, "isotope": "61Ni", "quadrupole_coupling_size_MHz": 3.61, "highest_NQR_line_MHz": 1.88}, "Ge": {"Vzz_1e21_V_per_m2": 1.98, "asymmetry": 0.0, "isotope": "73Ge", "quadrupole_coupling_size_MHz": 9.38, "highest_NQR_line_MHz": 1.56}, "Si": {"Vzz_1e21_V_per_m2": 0.53, "asymmetry": 0.0}}}, "structure": {"cell": {"a": 4.212, "c": 6.96}, "sites": [["La", "1a", 0, 0, 0], ["La", "1b", 0.5, 0.5, 0.3879], ["Ni", "2c", 0.5, 0, 0.7004], ["Ge", "1a", 0, 0, 0.5172], ["Si", "1b", 0.5, 0.5, 0.8599]], "relaxed_in": "r²SCAN", "starting_structure": "a calculated one from the Open Quantum Materials Database"}, "ground_state": {"method": "r²SCAN", "program": "our DFT code", "energy_above_hull_meV_per_atom": 63, "magnetic_order": "none"}, "notes_on_the_results": {"notes": ["At Ni, Ge and Si, a coarser mesh of k-points may change the gradient by up to a quarter, or by 0.04 × 10²¹ V/m² where it is small."]}, "run_times": {"this_property": ["Our DFT code, r²SCAN single point with electric field gradients (6 atoms, 3,136 k-points): 35 s on 16 vCPUs (Intel Xeon).", "Our DFT code, r²SCAN single point with electric field gradients (6 atoms, 1,452 k-points): 45 s on 4 vCPUs (Intel Xeon).", "Together these used 12 vCPU-minutes."]}}